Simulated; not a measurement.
{"formula": "B4P2Br4", "space_group": "P2_1/c", "property": "orbital make-up of the electronic states", "method": {"name": "r²SCAN+rVV10, with Löwdin's projections of the states", "program": "our DFT code", "known_error": "In our tests on 61 crystals, our DFT code and VASP agreed within 0.05 eV on a centre and 1 point on a share nine times in ten, but another choice of orbitals often changes a share by 10 to 60% of itself, and typically moves a centre by 0.1 eV, or by 0.3 for an early metal's d and 0.7 for a metal's p."}, "notes": ["Our DFT code projects the states on free atoms' orbitals, made orthogonal by Löwdin's method, and our own script averages over energy, so counts and shares are approximate.", "A shell's centre is the mean energy of the middle 80% of its filled states, over all its element's atoms, and its marks are the means around their 10% and 90% points. Its count includes its share of the bonds, so a formally empty shell has one too.", "Energies are from the valence-band top, and states are counted down to −17 eV. A shell may have gaps between its marks, so its centre is a mean and needn't be a level. Weight in a distant band can pull a mark far out, and the centre too.", "The shares of the highest filled and the lowest empty state are means over any states that are degenerate with them. Those within 0.3 eV can differ, since a flatter band nearby can outweigh that state.", "The rest of the states lies in shells that aren't named, such as most elements' outer s, or in no orbital, as between the atoms.", "These states are calculated without spin–orbit coupling, which would split Br 4p.", "The remaining notes are on the crystal's structure and ground state.", "In a crystal of molecules, the gap in r²SCAN+rVV10 was typically 35 to 45% narrower than by G₀W₀ in our tests."], "structure": {"cell": {"a": 8.022, "b": 12.389, "c": 12.578, "beta": 128.93}, "sites": [["B", "4e", 0.0176, 0.1932, 0.1447], ["B", "4e", 0.0678, 0.1746, 0.3001], ["B", "4e", 0.2636, 0.2266, 0.8798], ["B", "4e", 0.2729, 0.1639, 0.2961], ["P", "4e", 0.0329, 0.6784, 0.7808], ["P", "4e", 0.2429, 0.1911, 0.7164], ["Br", "4e", 0.0421, 0.5851, 0.1326], ["Br", "4e", 0.1664, 0.6302, 0.5335], ["Br", "4e", 0.4479, 0.1697, 0.0612], ["Br", "4e", 0.4811, 0.0546, 0.351]], "relaxed_in": "r²SCAN+rVV10", "starting_structure": "a calculated one from the Materials Cloud three-dimensional crystals database, as copied in the data set Massive Atomic Diversity"}, "values": {"filled_shells": {"B 2p": {"electrons_per_atom": 2.3, "centre_eV": null, "lower_mark_eV": null, "upper_mark_eV": -1.3}, "P 3p": {"electrons_per_atom": 2.9, "centre_eV": null, "lower_mark_eV": null, "upper_mark_eV": -0.6}, "Br 4p": {"electrons_per_atom": 5.2, "centre_eV": -2.13, "lower_mark_eV": -4.8, "upper_mark_eV": -0.4}}, "shares_within_0.3_eV_of_the_valence_band_top_percent": {"Br 4p": 69, "B 2p": 14, "P 3p": 13, "the rest": 4}, "shares_within_0.3_eV_of_the_conduction_band_bottom_percent": {"P 3p": 64, "B 2p": 24, "Br 4p": 4, "the rest": 9}, "shares_of_the_highest_filled_state_percent": {"Br 4p": 69, "B 2p": 14, "P 3p": 13, "the rest": 4}, "shares_of_the_lowest_empty_state_percent": {"P 3p": 63, "B 2p": 24, "Br 4p": 4, "the rest": 9}}, "ground_state": {"method": "r²SCAN+rVV10", "program": "our DFT code", "energy_above_hull_meV_per_atom": 256, "magnetic_order": "none"}, "notes_on_the_results": {"notes": ["Part of B 2p lies far down, among the s bands, which pull its lower mark down to −14.4 eV, and can pull its centre too, which comes out at −5.63 eV, so neither is given as a value.", "Part of P 3p lies far down, among the s bands, which pull its lower mark down to −9.1 eV, and can pull its centre too, which comes out at −2.97 eV, so neither is given as a value."]}, "run_times": {"this_property": ["Our DFT code, r²SCAN+rVV10 single point with density of states (40 atoms, 3×3×3 k-mesh, 210-point k-mesh for the density of states): 2.3 min on 16 vCPUs (Intel Xeon)."]}}